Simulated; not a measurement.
{"film": "amorphous In–Zn oxide (In:Zn = 1:2)", "defect": "one added F", "series": "Added F atoms in amorphous In–Zn oxide (In:Zn = 1:2), from site to site", "method": "Plane-wave PAW DFT in our DFT code, at the one k-point (¼, ¼, ¼) and at the film's own fixed lattice. r²SCAN found the structures, with the middle of a smooth cutoff at 330 eV in the searches and then at 540 eV. HSE06, DD-PBE0 and HISS are single points at those structures, at 510 eV. DD-PBE0 has 1/ε∞ = 0.249 of exact exchange, by the film's calculated ε∞, and HISS is a double range-separated hybrid. An even number of electrons was relaxed without spin, and then tested for a lower magnetic state in r²SCAN, but not in the hybrids. \"HSE06, relaxed\" is no single point, but has each structure converged again in HSE06. At each charge DFT relaxed starting structures about the site. Where a first round of those gave a form of the wanted sort, with an even number of electrons, a learned potential proposed more. The lowest form of that sort was taken, which needn't be the lowest in the cell. Where hops were searched, it then settled, step by step, into any lower minimum that it reaches with its charge kept, either over less than 0.2 eV or, if that minimum is no hop away, by a way no higher than its lowest hop. The film wasn't annealed about it. Only the ion F⁻ was searched, between the film's atoms or in the place of an O that it pushes out. The first starts lay within about 3.5 Å of the chosen O, and were followed wherever they relaxed to. A formation energy has the Fermi level at the same method's conduction edge, counts F from ½F₂ at rest, and has Kumagai and Oba's correction for a charge's images. The edges are from a 2×2×2 mesh through Γ. Electrons that spread over more than a quarter of the atoms are the band's, and give no value. Atoms' charges and spins, lengths and harmonic wavenumbers are r²SCAN's, the last with all but the defect's own atoms held. A free energy adds the ideal gases, those atoms' modes and an O₂'s spin states, less the chosen O's three modes for each O of the film that those atoms include or replace, and no other change in the film's vibrations or edges. To see whether the glass itself had relaxed, each of r²SCAN's forms was undone and relaxed, which can miss a gain. A form one hop away wasn't, and may include one. It's the end of a hop that was recorded, and others may end lower. In, Ga and Zn count as bonded to O, F or N within 2.65, 2.35 and 2.5 Å, and to Cl within 0.35 more. Two anions are bonded within 2.1 Å, or 2.3 with Cl. A metal's count of O leaves out an added O₂. Its bond to O is broken or made if it passes that length by 0.15 Å on both sides. Coordinates are in Å from the middle of the defect's anions, or from the O that has most of a lone hole, as are a form's distances to the chosen site and to other forms. The film's change leaves out any atom that is added or taken out, with its bonds.", "film's_making": "The film is modelled by 7 cubic, periodic and stoichiometric cells of 156 atoms, with no surface and no hydrogen of their own. A learned potential cooled each from a melt, at 10 K/ps from 1,900 to 700 K, at no pressure. 1 more of this film's cells was dropped for beginning to crystallise. r²SCAN relaxed the cells to zero pressure, though a cube keeps a shear stress of about 1 GPa, and aged them: it put a vacancy (neutral, and +2) or a proton at each O, or a hydride beside each metal atom, relaxed, undid that and relaxed again, and kept any form that was over 0.04 eV lower with no O–O or metal–metal bond. A wider search can still find lower ones. A sputtered or ALD film isn't made so, and its structure may differ.", "known_errors": "At 30 sites of ten such defects in three compositions, r²SCAN's search was repeated with up to twice the starts and other random shakes. Of their 55 forms, 51 kept their energy within 0.05 eV. The other four differed by 0.3 to 0.5 eV (20 to 35% of r²SCAN's mean gap), two each way, so a search can miss a lower form. In cells four times as large, relaxed again in r²SCAN at the lower cutoff and with no new search, 55 formation energies moved by 0.13 eV, and 39 levels by 0.12 (root mean squares; both about 9% of that gap). Those of charged added O, of two holes and of two trapped electrons moved by up to 0.5. At the same structures, 16 r²SCAN levels differed in VASP by 0.04 eV, and 47 formation energies by 0.08 (root mean squares; 3 and 6% of that gap).", "lab_check": "No energy or level of this defect in an amorphous film was compared with a measurement, so those and their trends with composition are unchecked. In crystals, the enthalpies of making ZnF₂ and GaF₃ from their metals' oxides and F₂, with O₂ given off, were compared with measured ones, at 298 K and with r²SCAN's harmonic modes. HSE06's were 2.5% off (0.05 eV for each F; a root mean square), within our bar of 0.2 eV, r²SCAN's and DD-PBE0's 3%, and HISS's 6%. HSE06's gap of amorphous InGaZnO₄ is 21% under measured ones, and DD-PBE0's and HISS's are 8 to 9% over.", "cell": {"atoms": "In24 Zn48 O84", "side_Å": 12.61, "film's_density_g/cm³": 6.17}, "site": "cell 6, site 130, an O that was chosen at random, apart from its cell's others", "cell's_gap_eV": {"r²SCAN": 1.11, "HSE06": 2.24, "DD-PBE0": 2.92, "HISS": 3.13, "HSE06, relaxed": 2.27}, "calculated_static_permittivity_in_the_correction": 14.1, "charges": [{"charge": "−1", "starting_structures": "54", "it_is": "a fluoride ion", "its_anions": [{"atom": "F", "its_metals_(and_how_many_O_each_has)": "In at 2.19 Å (4 O), In at 2.34 Å (5 O)", "Bader_charge_e": -0.81}], "from_the_chosen_site_Å": 5.75, "film's_change": {"furthest_move": "O by 0.83 Å", "move_over_0.5_Å": "3 O, 1 Zn and 1 In", "bonds_broken": "1 In–O", "bonds_made": "1 In–O and 2 Zn–O"}, "atoms_within_3.5_Å_xyz": "F 0.00 0.00 0.00; In -1.39 1.68 -0.16; In 0.74 0.40 -2.19; O 0.22 2.30 -1.34; Zn 1.74 -0.29 2.04; O -0.90 -0.89 -2.58; O 0.07 0.11 2.93; O 2.76 0.41 -1.35; O -2.52 1.44 1.53; O 2.49 -1.90 1.16; O -2.87 0.90 -1.55; In -1.44 -1.29 2.81; O -2.46 -2.42 0.01", "its_own_atoms'_wavenumbers_cm⁻¹": [308, 221, 157], "formation_energy_eV": {"r²SCAN": -3.33, "HSE06": -3.29, "DD-PBE0": -3.6, "HISS": -3.92, "HSE06, relaxed": -3.31}, "of_which_the_images'_correction_in_r²SCAN_eV": 0.07, "to_add_for_a_free_energy_eV": {"against": "1 bar of F₂", "100 °C": 0.3}}], "note_on_the_runs": "A run of rough relaxations has up to four, with the time of all and the steps of the longest.", "run_times": ["rough r²SCAN relaxations of a search, in our DFT code, 17 runs (156 to 157 atoms): 70 to 1,015 s each on 4 vCPUs (AMD EPYC, Intel Xeon).", "relaxations with a learned potential, and not DFT (157 atoms): 6 s on one shared H100.", "r²SCAN relaxation and single point, in our DFT code (157 atoms): 219 s on 8 vCPUs (AMD EPYC).", "single points in HSE06, DD-PBE0, HISS, with the search for lower states, in our DFT code (157 atoms): 857 s on 16 vCPUs (AMD EPYC).", "HSE06 relaxation and single point, in our DFT code (157 atoms): 481 s on 16 vCPUs (AMD EPYC).", "r²SCAN force constants by finite differences, in our DFT code, 2 runs (156 to 157 atoms): 175 to 265 s each on 8 vCPUs (AMD EPYC, Intel Xeon).", "the molecule F₂ in each method, with its modes, in our DFT code (2 atoms): 186 s on 8 vCPUs (AMD EPYC).", "r²SCAN relaxation and single point, in our DFT code (156 atoms): 10 s on one H200.", "single points in HSE06, DD-PBE0, HISS, with the search for lower states, in our DFT code (156 atoms): 33 s on one H200.", "HSE06 relaxation and single point, in our DFT code (156 atoms): 28 s on one H200.", "single points in r²SCAN, HSE06, DD-PBE0, HISS, with the search for lower states, in our DFT code (156 atoms): 98 s on one H200.", "single points in HSE06, with the search for lower states, in our DFT code (156 atoms): 31 s on one H200."]}